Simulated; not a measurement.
{"formula": "CaSn4Se5", "space_group": "Immm", "property": "Seebeck coefficient against doping and temperature", "of": {"carriers": "holes"}, "method": {"name": "Boltzmann equation at a constant relaxation time, on r²SCAN's bands with spin–orbit coupling and without rVV10", "program": "The DFT code and BoltzTraP2 26.3.1", "known_error": "In our tests on six undoped semimetals at 300 K, it had the wrong sign in four, and missed the measured coefficients by 9 to 177 μV/K. In later tests with the DFT code on ScAs and WSi₂, whose bands overlap by over 1 eV, it had the right signs, and missed their small coefficients by up to 7 μV/K. In our tests on 18 doped crystals with gaps under 1 eV in r²SCAN, it missed 76 measured coefficients by 24 μV/K in the median, and nine in ten by under 100. Our checks add no k-points between the lines that a note describes, so a value can occasionally be off by several times what they show, above all where many bands cross near an edge, as in a supercell."}, "notes": ["The undoped values hang on the gap, and the coefficient above all on the assumption that electrons and holes have the same relaxation time.", "Each mass is that of one parabolic band with as many holes and the same conductivity or Seebeck coefficient. Those are of the holes alone, and count the undoped crystal's own among them.", "The values without an axis are for grains of all orientations side by side.", "While one sign of carrier conducts, the coefficient depends on how the relaxation time changes with energy, and not on its length. The second set of values has scattering in proportion to the density of states, which in doped crystals missed measurements by more, nearly always falling short, and sometimes had the wrong sign.", "Doping only moves the Fermi level in the static crystal's bands, which is crude at 10²¹ per cm³. Phonon drag and polarons are left out, and whether the crystal can be so doped or so heated isn't calculated."], "caution": "Some of these results are doubtful; see the notes after them.", "structure": {"cell": {"a": 4.233, "b": 5.978, "c": 21.226}, "sites": [["Ca", "2a", 0, 0, 0], ["Sn", "4i", 0, 0, 0.2006], ["Sn", "4i", 0, 0, 0.4007], ["Se", "2d", 0.5, 0, 0.5], ["Se", "4j", 0.5, 0, 0.0978], ["Se", "4j", 0.5, 0, 0.2999]], "relaxed_in": "r²SCAN+rVV10", "starting_structure": "a calculated one from the Alexandria database"}, "values": {"net_doping_per_cm3": [1e+18, 1e+19, 1e+20, 1e+21], "seebeck_coefficient_microvolt_per_K": {"300 K": [231, 111, 64, null], "600 K": [78, 175, 115, null], "900 K": [51, 109, 156, null]}, "seebeck_coefficient_with_scattering_by_density_of_states_microvolt_per_K": {"300 K": [184, 47, -1, null], "600 K": [128, 97, 10, null], "900 K": [92, 91, 35, null]}, "seebeck_coefficient_by_axis_microvolt_per_K": {"a": {"300 K": [246, 119, 63, null], "600 K": [97, 188, 119, null], "900 K": [54, 116, 162, null]}, "b": {"300 K": [228, 110, 70, null], "600 K": [83, 180, 117, null], "900 K": [65, 120, 155, null]}, "c": {"300 K": [218, 96, 20, null], "600 K": [25, 127, 79, null], "900 K": [-21, 38, 141, null]}}, "conductivity_over_relaxation_time_1e18_per_ohm_m_s": {"300 K": [0.29, 2.2, 13, null], "600 K": [1.1, 2.1, 12, null], "900 K": [3.1, 3.5, 12, null]}, "conductivity_over_relaxation_time_by_axis_1e18_per_ohm_m_s": {"a": {"300 K": [0.22, 1.8, 12, null], "600 K": [0.89, 1.7, 11, null], "900 K": [2.7, 3.0, 10, null]}, "b": {"300 K": [0.52, 3.9, 25, null], "600 K": [2.0, 3.7, 23, null], "900 K": [5.6, 6.2, 21, null]}, "c": {"300 K": [0.14, 0.99, 3.0, null], "600 K": [0.49, 0.8, 2.9, null], "900 K": [1.2, 1.2, 2.9, null]}}, "undoped_seebeck_coefficient_microvolt_per_K": {"300 K": 76, "600 K": 49, "900 K": 43}, "undoped_seebeck_coefficient_with_scattering_by_density_of_states_microvolt_per_K": {"300 K": 208, "600 K": 127, "900 K": 92}, "undoped_seebeck_coefficient_by_axis_microvolt_per_K": {"a": {"300 K": 135, "600 K": 68, "900 K": 46}, "b": {"300 K": 62, "600 K": 54, "900 K": 57}, "c": {"300 K": 46, "600 K": -2, "900 K": -28}}, "undoped_conductivity_over_relaxation_time_1e18_per_ohm_m_s": {"300 K": 0.12, "600 K": 1.1, "900 K": 3.1}, "undoped_conductivity_over_relaxation_time_by_axis_1e18_per_ohm_m_s": {"a": {"300 K": 0.079, "600 K": 0.85, "900 K": 2.6}, "b": {"300 K": 0.21, "600 K": 1.9, "900 K": 5.5}, "c": {"300 K": 0.059, "600 K": 0.48, "900 K": 1.2}}, "undoped_carriers_of_each_sign_per_cm3": {"300 K": 2.8e+17, "600 K": 3.7e+18, "900 K": 1.4e+19}, "fermi_level_below_the_valence_band_top_eV": {"300 K": [-0.01, 0.08, 0.25, null], "600 K": [-0.01, 0.05, 0.23, null], "900 K": [0.0, 0.02, 0.19, null]}, "conductivity_mass_in_electron_masses": {"300 K": [0.11, 0.13, 0.21, null], "600 K": [0.15, 0.16, 0.23, null], "900 K": [0.2, 0.2, 0.25, null]}, "seebeck_mass_in_electron_masses": {"300 K": [0.16, 0.19, 0.47, null], "600 K": [0.24, 0.26, 0.46, null], "900 K": [0.36, 0.37, 0.49, null]}, "highest_power_factor_over_relaxation_time_1e10_W_per_m_K2_s": {"300 K": 5.6, "600 K": 18, "900 K": 35}, "doping_at_that_power_factor_per_cm3": {"300 K": 1e+20, "600 K": 2e+20, "900 K": 5e+20}, "seebeck_coefficient_at_that_power_factor_microvolt_per_K": {"300 K": 59, "600 K": 93, "900 K": 96}, "with_a_coefficient_of_at_least_100_microvolt_per_K": {"highest_power_factor_over_relaxation_time_1e10_W_per_m_K2_s": {"300 K": 2.7, "600 K": 17, "900 K": 35}, "doping_at_that_power_factor_per_cm3": {"300 K": 1e+19, "600 K": 1e+20, "900 K": 4e+20}, "seebeck_coefficient_at_that_power_factor_microvolt_per_K": {"300 K": 101, "600 K": 101, "900 K": 101}}, "gap_of_these_bands_eV": 0.12}, "ground_state": {"method": "r²SCAN+rVV10", "program": "dft", "energy_above_hull_meV_per_atom": 51, "magnetic_order": "none"}, "notes_on_the_results": {"notes": ["The undoped crystal's own electrons and holes change the coefficient by 10 μV/K or more up to 10¹⁸ per cm³ at 300 K, up to 10¹⁹ at 600 K and up to 10¹⁹ at 900 K, and the second set's often at heavier doping and lower temperature too. Those values hang on the gap, and on giving electrons and holes the same relaxation time. r²SCAN usually makes a gap too narrow. HSE06 gives these bands a gap of 0.23 eV.", "The bands have a gap of 0.12 eV, against a gap of 0.17 eV without spin–orbit coupling. A narrow gap or an overlap can change much with the method, and these results with it.", "Within 0.3 eV of their top, the valence bands have maxima at a point near k = (0, 0.48, 0) (2 valleys) and at the zone-boundary point k = (0.5, 0.5, 0.5) (2 valleys, 0.20 eV lower). Here k is in the reciprocal axes of the conventional cell. Valleys with a barrier of under 15 meV between them count as one. Where two bands cross, the interpolation can make the crossing look like a valley.", "The sums count the calculated bands' states within 1.2 eV of the band edges, with BoltzTraP2's limit on the Fermi function's argument (fd._FD_XMAX) set to 60. For the second set, our script finds the mean squared velocity at each energy in bins of 0.005 meV, on up to eight randomly shifted k-meshes.", "BoltzTraP2 interpolated the bands from 651 k-points that symmetry leaves distinct, and misses further points near the edges by about 2 meV. The crystal's lattice planes lie up to 10.6 Å apart, so each k-point near a band edge was put on a line of 16 across the zone, at right angles to those planes. As a check, the sums were repeated with lines of half as many, and with a Fourier series that is smoother from one line to the next, and on a coarser mesh of the interpolated bands, each time with other random shifts. That changes the given tables of Seebeck coefficients and conductivities by 1% or less, with a coefficient's size taken as at least 86 μV/K and at most 500.", "A null Seebeck coefficient at one doping is where the Fermi level would lie over 0.5 eV beyond the gap, which wasn't calculated.", "The highest power factor is sought among the dopings of 10¹⁷ to 10²¹ per cm³ that give the coefficient the carriers' own sign, and leave the Fermi level within 0.5 eV of the gap. At 300, 600 and 900 K its coefficient is under 100 μV/K in size, so the carriers' own conduction of heat would leave a poor thermoelectric.", "The remaining notes are on the crystal's structure and ground state.", "In r²SCAN+rVV10, a gap as narrow as this crystal's is often half the real one, or less."]}, "run_times": {"this_property": ["r²SCAN single point, 2 runs (10 atoms): 6 s (40 k-points) and 23 s (200 k-points) on 4 vCPUs (Intel Xeon).", "r²SCAN single point with band energies (10 atoms, 96 k-points, bands at 110 k-points): 15 s on 16 vCPUs (Intel Xeon).", "r²SCAN single point with band energies, 3 runs (10 atoms, 96 k-points): from 13 s (bands at 11 k-points) to 21 s (bands at 39 k-points) on 4 vCPUs (Intel Xeon), summing to 49 s.", "r²SCAN+SOC single point with band energies, 4 runs (10 atoms, 80 k-points): from 15 s (bands at 40 k-points) to 39 s (bands at 86 k-points) on 16 vCPUs (AMD EPYC), summing to 1.7 min.", "r²SCAN+SOC single point with band energies, 2 runs (10 atoms, 80 k-points): 2.7 min (bands at 205 k-points) and 3.9 min (bands at 204 k-points) on 16 vCPUs (Intel Xeon).", "BoltzTraP2, band interpolation and Boltzmann transport, 4 runs (10 atoms, 9 bands): from 27 s to 47 s (both of those: 651 irreducible k-points) on 4 vCPUs (AMD EPYC), summing to 2.6 min.", "BoltzTraP2, band interpolation and search for valleys (10 atoms, 9 bands, 248 irreducible k-points): 12 s on 4 vCPUs (AMD EPYC).", "Together these used 2.6 vCPU-hours."]}}